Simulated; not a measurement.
{"formula": "Sc4Sb2AsS", "space_group": "P2/m", "property": "optical response and colour of a metal", "method": {"name": "r²SCAN", "program": "dft", "known_error": "In our tests on 21 metals, its reflectance near 633 nm missed the measured one by 4 percentage points in the median, but by 19 to 28 in copper, TiN and AuAl₂, and in an earlier test by 38 in VN."}, "notes": ["The spectrum is that of independent particles, without local fields or spin–orbit coupling. The free electrons' damping isn't calculated, but taken as 0.1 eV. The transitions between bands are smeared by 0.1 eV, and their lifetimes, which would smooth peaks and dips, are left out.", "A reflectance is a flat surface's at normal incidence, and the colour is that of its mirror reflection in daylight. They and ε are means over polarisations. The film is free-standing and has that mean ε, and the sunlight is AM1.5G. The sphere is far smaller than the wavelength, and a value for a range is a mean over photon energy.", "The lowest plasmon is taken as the first energy at which ε₁ rises through zero with an ε₂ under 2, or under 5 if that zero is sharp. The strongest peak of energy loss can lie far higher. Over 8 eV ε₁ often grazes zero, so the plasmon can be many eV wide, and another zero could have counted. Its energy hasn't been tested against measurement."], "values": {"unscreened_plasma_energy_of_free_electrons_eV": 3.54, "least_unscreened_plasma_energy_over_polarisations_eV": 3.28, "polarisation_of_plasmon_and_onset": "in the direction in which the crystal conducts best", "lowest_plasmon_eV": 16.84, "interband_onset_eV": null, "reflectance_percent": {"450 nm": 41, "550 nm": 38, "633 nm": 37, "650 nm": 37}, "permittivity_at_633_nm": {"ε1": 6.9, "ε2": 11}, "interband_ε2": {"0.5 eV": 4.7, "0.75 eV": 7.7, "1 eV": 9.4, "1.25 eV": 11, "1.5 eV": 12, "2 eV": 11, "3 eV": 12, "5 eV": 8.1}, "colour_CIELAB": {"L*": 68, "a*": -1, "b*": -4, "C*": 4}, "sunlight_absorbed_by_an_opaque_piece_percent": 59, "daylight_through_a_10_nm_film_percent": 36, "width_of_hyperbolic_range_eV": 0.0, "absorption_of_a_small_sphere_in_water_um2_per_um3": {"400 to 700 nm": 13, "700 to 1350 nm": 7.1}, "mean_interband_ε2_from_800_to_2500_nm": 9.1}, "structure": {"cell": {"a": 6.836, "b": 3.951, "c": 6.942, "beta": 109.17}, "sites": [["Sc", "2m", 0.2434, 0, 0.728], ["Sc", "2n", 0.2573, 0.5, 0.2719], ["Sb", "1a", 0, 0, 0], ["Sb", "1e", 0.5, 0.5, 0], ["As", "1f", 0, 0.5, 0.5], ["S", "1g", 0.5, 0, 0.5]], "relaxed_in": "r²SCAN", "starting_structure": "a calculated one from the Alexandria database"}, "ground_state": {"method": "r²SCAN", "program": "dft", "energy_above_hull_meV_per_atom": 44, "magnetic_order": "none"}, "notes_on_the_results": {"notes": ["The free electrons' plasma energy is 3.54 eV (3.7 along b, 3.6 along a and 3.3 perpendicular to the ab plane). The plasmon is given for light polarised in the direction in which the crystal conducts best. That polarisation's ε₁ first rises through zero at 0.90 eV, but with an ε₂ of 12 that is too damped to count as a plasmon. The lowest zero that is sharp, or has little loss, is the plasmon at 16.84 eV.", "Up to 8 eV, the mean ε₂ of the transitions between bands has local peaks of 12 at 1.6 eV and 13 at 2.6 eV. For light polarised in the direction in which the crystal conducts best, the ε₂ of the transitions between bands is already over 1 at 0.3 eV, the lowest energy that is looked at, so no onset is given. A clear window, in which it stays under 1 just above the plasmon, is looked for only where the plasmon lies under 5 eV.", "At 633 nm, by axis, ε is 6.2 + 8.4i at 7° from a, 6.4 + 8.9i along b and 8.1 + 15i nearly perpendicular to the ab plane. Depending on the polarisation, the reflectance runs from 33 to 44%, a contrast of 11 points.", "The absorption of a small sphere of it in water has no strong, clear peak between 0.5 and 5 eV, but rises to 55 μm² per μm³ by 5 eV. The sphere's plasmon needs ε₁ near −3.5 and a small ε₂.", "From 5.30 eV to 5.75 eV, ε₁ is negative for one polarisation and positive for another, and that is the widest of several such stretches. But to count as hyperbolic it has to be larger in size than ε₂ in both, and no such range is 0.05 eV wide. Within that stretch it comes nearest at 5.60 eV, where ε is −0.74 + 6.8i at 4° from c and 0.51 + 7.1i along b."]}, "run_times": {"this_property": ["r²SCAN single point with independent-particle optics (8 atoms, 336 k-points, 168-point k-mesh for the optics, 120 bands, k·p interpolation between the k-points): 1.8 min on 4 vCPUs (AMD EPYC)."]}}